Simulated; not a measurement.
{"formula": "HgCdSe2", "space_group": "Cm", "property": "surface energy and band edges", "of": {"face": "(0 0 1)", "terminations": ["half a plane of Hg, with Se at 0.46 Å and Cd at 1.82 Å beneath it as cut", "half a plane of Hg, with Se at 1.40 Å and Hg at 1.86 Å beneath it as cut"]}, "method": {"name": "r²SCAN+rVV10 on a slab", "program": "dft"}, "notes": ["The cut leaves half of one plane on each side, and a face that ends in a whole plane can have very different values.", "The cut breaks 9.6 Hg–Se (2.66 to 2.67 Å) bonds per nm², for the two new faces together.", "The slab's two sides differ, so its energy and stress are their means, and any pair of numbers is in the order of the terminations.", "The slab is bare and stoichiometric. A learned potential (PET-OMat) chose its cut.", "The values leave out spin–orbit coupling.", "The remaining notes are on the crystal's structure and ground state.", "With spin–orbit coupling a gap in r²SCAN+rVV10 is usually too narrow, so it needn't be nearer the real one than the gap without."], "caution": "Some of these results are doubtful; see the notes after them.", "structure": {"cell": {"a": 14.368, "b": 4.334, "c": 7.486, "beta": 100.07}, "sites": [["Hg", "2a", 0, 0, 0], ["Hg", "2a", 0.2498, 0, 0.747], ["Cd", "2a", 0.5001, 0, 0.4979], ["Cd", "2a", 0.7504, 0, 0.2469], ["Se", "2a", 0.1885, 0, 0.0624], ["Se", "2a", 0.4379, 0, 0.8098], ["Se", "2a", 0.6865, 0, 0.5573], ["Se", "2a", 0.9371, 0, 0.3139]], "relaxed_in": "r²SCAN+rVV10", "starting_structure": "a calculated one from the Alexandria database", "slab": {"atoms": 48, "thickness_A": 22.1, "surface_cell": {"a": 7.5, "b": 8.67, "gamma": 106.8}}}, "values": {"mean_surface_energy_J_per_m2": null, "ionisation_energy_eV": null, "electron_affinity_eV": null}, "ground_state": {"method": "r²SCAN+rVV10", "program": "dft", "energy_above_hull_meV_per_atom": 17, "magnetic_order": "none"}, "notes_on_the_results": {"notes": ["As cut, the slab seems to have an electric field inside, from a polar cut or from charge that passes between its sides, and it wasn't relaxed. Another termination of this face needn't have one. Such a field tilts a slab's levels, and makes its energy depend on its thickness. So its figures are unreliable, and none is given as a value.", "The remaining notes are on the crystal's structure and ground state.", "In r²SCAN+rVV10, a gap as narrow as this crystal's is often half the real one, or less."], "on_the_method": {"known_error": "None applies, since it gives no value."}}, "run_times": {"this_property": ["The learned potential PET-OMat, first guess at the structure, which DFT may not use (8 atoms): 9 s on 4 vCPUs (AMD EPYC).", "The learned potential PET-OMat, screening and relaxations of candidate slabs, 5 runs (at most 128 atoms): from 26 s (1 face) to 5.5 min (16 faces) on 16 vCPUs, summing to 8.1 min.", "r²SCAN+rVV10 relaxation in a fixed cell, 8 runs (6 k-points, cell with vacuum): from 43 s (40 atoms, 4 steps) to 2.7 min (64 atoms, 7 steps) on 16 vCPUs (AMD EPYC), summing to 13 min.", "r²SCAN+rVV10 single point, 31 runs: from 11 s (8 atoms, 128 k-points) to 4.8 min (48 atoms, 56 k-points, cell with vacuum) on 16 vCPUs (AMD EPYC), summing to 39 min.", "r²SCAN+rVV10 single point, 3 runs (8 atoms): from 29 s (126 k-points) to 38 s (128 k-points) on 4 vCPUs (AMD EPYC), summing to 98 s.", "r²SCAN+rVV10 single point with band energies, 4 runs (64 atoms, cell with vacuum): from 3.2 min (8 k-points, bands at 17 k-points) to 4.0 min (14 k-points, bands at 15 k-points) on 16 vCPUs (AMD EPYC), summing to 14 min.", "r²SCAN+rVV10 single point with band energies, 2 runs (8 atoms, bands at 1 k-point): 14 s (72 k-points) and 14 s (80 k-points) on 4 vCPUs (AMD EPYC).", "HSE06 single point, 5 runs: from 26 s (8 atoms, 72 k-points) to 6.2 min (40 atoms, 6 k-points, cell with vacuum) on 16 vCPUs (AMD EPYC), summing to 18 min.", "HSE06 single point with band energies (8 atoms, 72 k-points, bands at 5 k-points): 56 s on 16 vCPUs (AMD EPYC).", "Together these used 25 vCPU-hours.", "These runs were for 8 cuts of its faces together."]}}